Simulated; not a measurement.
{"formula": "BaMg2InSn", "space_group": "P4/nmm", "property": "electric field gradients and quadrupole couplings", "method": {"name": "r²SCAN", "program": "dft", "known_error": "In our tests on 74 crystals, 83 quadrupole couplings of various elements lay typically 10% from the measured ones, and within 25% four times in five, though small ones can be far off."}, "notes": ["The gradients are for atoms at rest. Vzz is the tensor's principal value of largest size. A coupling is the size of eQVzz/h, for the isotope's tabulated quadrupole moment Q (Stone, IAEA, INDC(NDS)-0833, 2021). A site's number counts its element's sites in the structure's order.", "Spin–orbit coupling is left out, which can move the gradients at and beside In and Sn. In our tests it moved some heavy elements' by next to nothing, and Bi's in Bi₂Se₃ by over half."], "structure": {"origin_choice": 2, "cell": {"a": 4.835, "c": 12.53}, "sites": [["Ba", "2c", 0.25, 0.25, 0.2438], ["Mg", "2a", 0.75, 0.25, 0], ["Mg", "2c", 0.25, 0.25, 0.6378], ["In", "2b", 0.75, 0.25, 0.5], ["Sn", "2c", 0.25, 0.25, 0.8657]], "relaxed_in": "r²SCAN", "starting_structure": "a calculated one from the Open Quantum Materials Database"}, "values": {"sites": {"Ba": {"Vzz_1e21_V_per_m2": 4.22, "asymmetry": 0.0, "isotope": "137Ba", "quadrupole_coupling_size_MHz": 24.1, "highest_NQR_line_MHz": 12.0}, "Mg1": {"Vzz_1e21_V_per_m2": -0.24, "asymmetry": 0.0, "isotope": "25Mg", "quadrupole_coupling_size_MHz": 1.15, "highest_NQR_line_MHz": 0.344}, "Mg2": {"Vzz_1e21_V_per_m2": -0.7, "asymmetry": 0.0, "isotope": "25Mg", "quadrupole_coupling_size_MHz": 3.36, "highest_NQR_line_MHz": 1.01}, "In": {"Vzz_1e21_V_per_m2": -14.3, "asymmetry": 0.0, "Vzz_axis": "along c", "isotope": "115In", "quadrupole_coupling_size_MHz": 267, "highest_NQR_line_MHz": 44.4}, "Sn": {"Vzz_1e21_V_per_m2": 1.8, "asymmetry": 0.0}}}, "ground_state": {"method": "r²SCAN", "program": "dft", "energy_above_hull_meV_per_atom": 0, "magnetic_order": "none"}, "notes_on_the_results": {"notes": ["By Löwdin's projections, In's p orbital along the axis of Vzz holds 1.10 electrons, and the two across it 0.75 each on average. These counts move charge from anions to cations, so they compare only between sites with like neighbours, and to about 0.03 electron. In our tests such counts followed large changes of a gradient, but not always those of about 10%.", "At Ba, Mg1, Mg2 and Sn, a coarser mesh of k-points may change the gradient by up to a quarter, or by 0.04 × 10²¹ V/m² where it is small."]}, "run_times": {"this_property": ["r²SCAN single point with electric field gradients, 2 runs (10 atoms): 13 s (845 k-points) and 14 s (1,352 k-points) on 16 vCPUs (AMD EPYC).", "r²SCAN single point (10 atoms, 300 k-points): 21 s on 4 vCPUs (AMD EPYC).", "Together these used 8.6 vCPU-minutes."]}}